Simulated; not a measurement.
{"case": "Bi in place of Ge at the interface of NiGe(010) on Ge(001)", "method": "The results below are calculated by density functional theory, and not measured. Each follows the name of its functional. The learned potential PET-MAD relaxed 217 starting structures. From its lowest and displacements of the best, r²SCAN in our DFT code (PAW, 500 eV, Gaussian smearing of 0.1 eV) relaxed 26 to 0.02 eV/Å on a shifted 3×3 k-mesh, and gave the listed sites' values on 5×5. The slab has a dipole correction. Its two ends are held, at the distance that PET-MAD's relaxation or else the clean cell gave, unless r²SCAN's stress across it was over 0.3 GPa and so reset that. HSE06, also in our DFT code, ran on the whole cell at r²SCAN's structures. Its value is its difference from r²SCAN on 2×2, added to r²SCAN's. Taking that on 2×2 with another shift instead moves the energies and shifts that are given by up to 0.05 eV. For 4 of HSE06's sites our DFT code warned that a state with a gap or unpaired electrons might lie lower, which wasn't pursued. Band edges are the bulk crystal's in the same functional, placed in the cell by the potential at its atoms. For the lower density, only each region's lowest site, and any undistorted rival of a distorted one, were relaxed again by r²SCAN in a wider cell, with spin where they had it and values on 3×3. The meshes leave a change of under about 0.03 eV between the densities unresolved. A site has spin only where a moment is given. Nothing has spin–orbit coupling.", "check_against_measurements": "This method failed its check against measurements: r²SCAN missed 14 segregation and partition energies at silicides and germanides by 0.46 eV (root mean square), against 0.28 eV for guessing zero, though nearly all of those rest on one study each and about half weren't at equilibrium. Its shifts at the lowest site missed 22 measured changes in the effective barrier, mostly at unknown densities of dopant, by 0.26 eV, against 0.29 eV for guessing no change, and had the right sign for only 11 of the 15 that were 0.1 eV or more. No measurement tested the segregation energy from the semiconductor's interior, which site is lowest, the barriers themselves, or any value in HSE06 or at the lower density.", "numerical_checks": "In 24 cases at contacts, r²SCAN single points in VASP came within 0.08 eV of our DFT code's for one segregation energy each and any shift, and a finer k-mesh moved those by up to 0.04 eV. A longer search found no lower site for that energy but for a form of Se in Si that only a dense sheet can take. A slab thinner by a fifth moved four dopants' energies at one contact by up to 0.07 eV from the semiconductor's interior and 0.13 eV from the metal's.", "limits": "This is one ordered interface at 0 K, with one dopant atom in each cell. It has no steps, dislocations, vacancies, clusters or second phases, which can dominate a real sample, and nothing tests whether so much of the dopant would dissolve.", "interface": "Calculated figures here are r²SCAN's, unless another method is named. NiGe (MnP type, space group Pnma, with a = 5.31, b = 3.45 and c = 5.80 Å before straining) is laid with its (010) face on Ge(001), and its [0 0 1] direction along the semiconductor's [1 0 0]. The semiconductor has r²SCAN's own lattice, and the contact is strained to fit it, by −2.2% along that direction and +6.9% across it. This orientation was picked because it fits a small cell, and needn't be the one in which a real film grows. The Ge ends in a plane of 4 Ge. The next plane has 2 Ge, and the one over it 4 Ni and 4 Ge. At the interface, 2 Ge lie off the contact's own sites, and are counted with it. The bonds from the semiconductor to the contact, up to 1.2 times the sum of the covalent radii, are 6 Ge–Ni of 2.45 to 2.54 Å and 4 Ge–Ge of 2.48 to 2.53 Å. The slab has 30 Å of the semiconductor under 16 Å of the contact. The contact's far face is held on the strained crystal's sites, and is bare. Hydrogen closes every bond of the semiconductor's far face. The learned potential PET-MAD searched over where each crystal ends and how the two lie, with single atoms of Ni and Ge added or removed, and r²SCAN relaxed 10 of its lowest structures. The lowest of those was taken. Short anneals with that potential then found no lower arrangement of the same atoms. The search may have missed a lower structure, and kept only abrupt ones, so any mixing or further reaction of the two crystals is left out. The structure wasn't compared with a measured one.", "definitions": "The segregation energy is that of the cell with Bi on the lowest site found at the interface, less that with it on the lowest found in one side's interior, both in place of Ge. It is negative where the dopant prefers the interface, which reaches from about 3.9 Å under the boundary to 4.3 Å over it. The boundary is the height at which Ge, below, meets NiGe. The energies in sites count from that lowest site at the interface. Every cell is neutral and has one dopant, so in an interior too the dopants form a sheet. Its carriers can pass to the other side, 1 to 2 nm away, so that reference isn't a bulk crystal's at a set Fermi level. The shift is the doped cell's barrier for electrons less the clean cell's, from the electrostatic potential at the deep atoms of each side, so that it includes any band bending in the first 1 to 2 nm. The barrier for holes changes by as much the other way. A barrier lies between the Fermi level and a band edge of bulk Ge, and is negative where the Fermi level is in that band. Bi was also tried in place of Ni or as an interstitial, with DFT only where the potential put that near the lowest. Sites that replace different atoms are compared at the chemical potentials that the crystals Ge and NiGe set.", "warnings": ["HSE06 had a coarse k-mesh here, on which other contacts' shifts were up to about 0.1 eV off.", "Some of these results are doubtful; see the notes after them."], "dopant_density_in_1e14_per_cm2": 1.55, "segregation_energy_eV": {"from the interior of Ge": {"r2SCAN": -1.03, "HSE06": -1.09}, "from the interior of NiGe": {"r2SCAN": -0.94, "HSE06": -0.92}}, "electron_barrier_shift_eV": {"r2SCAN": -0.12, "HSE06": -0.14}, "lowest_site_at_the_interface": {"relaxed_in": "r2SCAN", "place": "the first atomic layer of Ge", "sort": "in place of Ge", "height_over_the_boundary_A": -0.4, "neighbours": "4 Ge at 2.72 to 3.20 Å and 1 Ni at 2.73 Å", "replaces_atom": 78}, "partition_energy_eV": {"inside NiGe less inside Ge": {"r2SCAN": -0.09, "HSE06": -0.17}}, "barriers_eV": {"r2SCAN": {"clean": {"for electrons": 0.35, "for holes": 0.01}, "doped": {"for electrons": 0.23, "for holes": 0.13}}, "HSE06": {"clean": {"for electrons": 0.64, "for holes": 0.11}, "doped": {"for electrons": 0.5, "for holes": 0.25}}}, "at_a_lower_density_in_r2SCAN": {"dopant_density_in_1e14_per_cm2": 0.78, "segregation_energy_eV": {"from the interior of Ge": -0.9, "from the interior of NiGe": -1.01}, "electron_barrier_shift_eV": -0.05, "neighbours_at_the_interface": "1 Ni at 2.72 Å and 4 Ge at 2.74 to 3.20 Å"}, "sites": [{"relaxed_in": "r2SCAN", "place": "the interior of Ge", "sort": "in place of Ge", "height_over_the_boundary_A": -16.0, "neighbours": "4 Ge at 2.71 to 2.72 Å", "replaces_atom": 40, "counts_as_the_interface": false, "energy_eV": {"r2SCAN": 1.03, "HSE06": 1.09}, "raises_the_upper_ends_levels_against_the_lowers_by_eV": {"r2SCAN": 0.73}}, {"relaxed_in": "r2SCAN", "place": "the seventh atomic layer of Ge", "sort": "in place of Ge", "height_over_the_boundary_A": -8.9, "neighbours": "4 Ge at 2.70 to 2.71 Å", "replaces_atom": 54, "counts_as_the_interface": false, "energy_eV": {"r2SCAN": 0.85}, "raises_the_upper_ends_levels_against_the_lowers_by_eV": {"r2SCAN": 0.64}}, {"relaxed_in": "r2SCAN", "place": "the third atomic layer of Ge", "sort": "in place of Ge", "height_over_the_boundary_A": -3.2, "neighbours": "4 Ge at 2.69 to 2.74 Å", "replaces_atom": 82, "counts_as_the_interface": true, "energy_eV": {"r2SCAN": 0.41, "HSE06": 0.35}, "electron_barrier_shift_eV": {"r2SCAN": -0.34, "HSE06": -0.39}}, {"relaxed_in": "r2SCAN", "place": "the second atomic layer of Ge", "sort": "in place of Ge", "height_over_the_boundary_A": -1.8, "neighbours": "4 Ge at 2.69 to 2.79 Å", "replaces_atom": 83, "counts_as_the_interface": true, "energy_eV": {"r2SCAN": 0.25}, "electron_barrier_shift_eV": {"r2SCAN": -0.2}}, {"relaxed_in": "r2SCAN", "place": "the second atomic layer of Ge", "sort": "in place of Ge", "height_over_the_boundary_A": -1.8, "neighbours": "4 Ge at 2.70 to 2.80 Å", "replaces_atom": 77, "counts_as_the_interface": true, "energy_eV": {"r2SCAN": 0.18}, "electron_barrier_shift_eV": {"r2SCAN": -0.2}}, {"relaxed_in": "r2SCAN", "place": "the first atomic layer of Ge", "sort": "in place of Ge", "height_over_the_boundary_A": -0.5, "neighbours": "4 Ge at 2.69 to 3.21 Å and 2 Ni at 2.72 to 2.83 Å", "replaces_atom": 84, "counts_as_the_interface": true, "energy_eV": {"r2SCAN": 0.25}, "electron_barrier_shift_eV": {"r2SCAN": -0.11}}, {"relaxed_in": "r2SCAN", "place": "the first atomic layer of Ge", "sort": "in place of Ge", "height_over_the_boundary_A": -0.4, "neighbours": "4 Ge at 2.72 to 3.20 Å and 1 Ni at 2.73 Å", "replaces_atom": 78, "counts_as_the_interface": true, "energy_eV": {"r2SCAN": 0.0, "HSE06": 0.0}, "electron_barrier_shift_eV": {"r2SCAN": -0.12, "HSE06": -0.14}}, {"relaxed_in": "r2SCAN", "place": "the interior of NiGe", "sort": "in place of Ge", "height_over_the_boundary_A": 8.4, "neighbours": "6 Ni at 2.54 to 2.65 Å and 1 Ge at 3.05 Å", "replaces_atom": 133, "counts_as_the_interface": false, "energy_eV": {"r2SCAN": 0.94, "HSE06": 0.92}}], "change_in_an_electrons_potential_energy": {"about": "In r²SCAN, with the dopant on that lowest site: the median over the other atoms in slices of 4 Å, against the deep atoms of Ge.", "height_over_the_boundary_A": [-29, -26, -22, -17, -14, -10, -6, -2, 2, 6, 10, 14, 17], "eV": [0.0, 0.0, 0.0, 0.0, 0.0, -0.01, -0.02, -0.03, 0.11, 0.12, 0.12, 0.12, 0.12]}, "structures": {"about": "Cartesian positions in Å, both relaxed in r²SCAN. The doped one has the lowest site at the interface, and began from PET-MAD's relaxed structure. Atoms count from 1.", "cell": [[8.0261, 0.0, 0.0], [0.0, 8.0261, 0.0], [0.0, 0.0, 61.1142]], "boundary_z": 37.95, "held_atoms": [1, 2, 8, 9, 15, 16, 22, 23, 29, 30, 31, 32, 33, 34, 35, 36, 144, 145, 148, 149, 151, 152, 153, 154, 168, 169, 172, 173, 175, 176, 177, 178], "clean": ["Ge 3.985 5.715 7.808", "Ge 5.991 2.055 9.137", "Ge 5.990 4.057 10.553", "Ge 7.996 8.018 11.969", "Ge 7.996 1.998 13.388", "Ge 1.976 6.015 14.808", "Ge 1.975 8.021 16.228", "Ge 3.984 1.701 7.810", "Ge 5.990 6.068 9.138", "Ge 5.990 0.044 10.553", "Ge 7.996 4.005 11.969", "Ge 7.996 6.011 13.388", "Ge 1.976 2.002 14.808", "Ge 1.975 4.008 16.229", "Ge 7.997 5.714 7.810", "Ge 1.977 2.055 9.137", "Ge 1.977 4.057 10.553", "Ge 3.983 8.018 11.969", "Ge 3.983 1.998 13.388", "Ge 5.989 6.015 14.808", "Ge 5.988 8.021 16.229", "Ge 7.997 1.702 7.808", "Ge 1.979 6.068 9.137", "Ge 1.977 0.044 10.552", "Ge 3.983 4.005 11.969", "Ge 3.983 6.011 13.388", "Ge 5.989 2.002 14.808", "Ge 5.988 4.008 16.228", "H 3.984 4.208 7.546", "H 3.985 6.365 6.424", "H 3.985 2.345 6.423", "H 3.983 0.193 7.555", "H 7.997 6.357 6.423", "H 7.998 4.206 7.557", "H 7.997 2.353 6.425", "H 7.997 0.195 7.545", "Ge 3.982 4.007 17.649", "Ge 3.981 6.013 19.071", "Ge 5.987 1.998 20.492", "Ge 5.987 4.005 21.912", "Ge 7.994 8.017 23.334", "Ge 7.992 1.996 24.757", "Ge 1.972 6.005 26.178", "Ge 1.973 8.015 27.591", "Ge 3.988 4.002 29.017", "Ge 3.981 8.020 17.650", "Ge 3.981 2.000 19.071", "Ge 5.987 6.012 20.492", "Ge 5.986 8.018 21.915", "Ge 7.991 4.004 23.335", "Ge 7.992 6.010 24.756", "Ge 1.973 2.000 26.177", "Ge 1.970 4.002 27.607", "Ge 3.969 8.012 29.023", "Ge 7.994 4.007 17.650", "Ge 7.994 6.013 19.071", "Ge 1.974 1.999 20.492", "Ge 1.973 4.005 21.915", "Ge 3.978 8.017 23.335", "Ge 3.979 1.997 24.756", "Ge 5.986 6.013 26.178", "Ge 5.983 8.015 27.607", "Ge 7.982 3.999 29.023", "Ge 7.995 8.020 17.649", "Ge 7.994 2.000 19.071", "Ge 1.974 6.011 20.492", "Ge 1.974 8.018 21.912", "Ge 3.981 4.004 23.334", "Ge 3.979 6.009 24.757", "Ge 5.985 1.992 26.178", "Ge 5.986 4.002 27.591", "Ge 8.001 8.015 29.017", "Ge 3.977 6.003 30.444", "Ge 5.981 1.965 31.864", "Ge 5.987 4.000 33.226", "Ge 0.027 -0.008 34.689", "Ge 7.961 1.966 36.166", "Ge 1.948 5.581 37.628", "Ge 3.978 1.997 30.438", "Ge 5.988 6.033 31.862", "Ge 5.971 8.010 33.342", "Ge 7.919 3.984 34.728", "Ge 8.013 6.022 36.116", "Ge 2.004 2.338 37.580", "Ni 1.621 3.924 39.402", "Ni 3.011 1.467 39.757", "Ge 3.442 7.171 39.843", "Ge 3.871 3.699 39.835", "Ni 1.663 7.897 41.412", "Ni 1.603 3.942 43.043", "Ni 3.154 1.412 42.972", "Ni 3.164 5.394 41.358", "Ge 0.844 5.525 41.235", "Ge 3.316 7.098 43.036", "Ge 3.941 3.741 43.020", "Ge 1.482 2.252 41.350", "Ni 1.658 7.904 44.644", "Ni 3.160 5.394 44.689", "Ge 0.808 5.582 44.674", "Ge 1.494 2.205 44.670", "Ge 5.664 3.999 38.279", "Ge 7.990 1.990 30.444", "Ge 1.968 5.978 31.864", "Ge 1.974 8.013 33.226", "Ge 4.040 4.005 34.689", "Ge 3.948 5.979 36.166", "Ge 5.961 1.568 37.628", "Ge 7.991 6.010 30.438", "Ge 1.975 2.020 31.862", "Ge 1.958 3.997 33.342", "Ge 3.906 7.997 34.728", "Ge 4.000 2.009 36.116", "Ge 6.017 6.352 37.580", "Ni 5.634 7.937 39.402", "Ni 7.024 5.480 39.757", "Ge 7.455 3.158 39.843", "Ge 7.885 7.712 39.835", "Ni 5.676 3.884 41.412", "Ni 5.616 7.955 43.043", "Ni 7.167 5.425 42.972", "Ni 7.177 1.381 41.358", "Ge 4.857 1.512 41.235", "Ge 7.329 3.085 43.036", "Ge 7.954 7.754 43.020", "Ge 5.495 6.265 41.350", "Ni 5.671 3.891 44.644", "Ni 7.173 1.381 44.689", "Ge 4.821 1.569 44.674", "Ge 5.507 6.218 44.670", "Ge 1.651 8.012 38.279", "Ni 5.644 7.931 46.319", "Ni 7.140 5.427 46.346", "Ge 7.312 3.100 46.333", "Ge 7.992 7.752 46.331", "Ni 5.672 3.890 48.016", "Ni 5.629 7.937 49.647", "Ni 7.141 5.429 49.650", "Ni 7.174 1.380 47.969", "Ge 4.839 1.558 47.992", "Ge 7.332 3.082 49.636", "Ge 7.960 7.753 49.637", "Ge 5.490 6.231 47.989", "Ni 5.668 3.887 51.264", "Ni 5.629 7.942 52.956", "Ni 7.132 5.433 52.956", "Ni 7.174 1.377 51.282", "Ge 4.840 1.564 51.323", "Ge 7.310 3.095 52.956", "Ge 7.966 7.765 52.956", "Ge 5.484 6.222 51.320", "Ni 5.661 3.897 54.614", "Ni 7.165 1.387 54.614", "Ge 4.827 1.565 54.614", "Ge 5.484 6.234 54.614", "Ni 1.631 3.918 46.319", "Ni 3.127 1.414 46.346", "Ge 3.299 7.114 46.333", "Ge 3.979 3.739 46.331", "Ni 1.659 7.903 48.016", "Ni 1.616 3.924 49.647", "Ni 3.128 1.416 49.650", "Ni 3.161 5.393 47.969", "Ge 0.826 5.571 47.992", "Ge 3.319 7.095 49.636", "Ge 3.947 3.740 49.637", "Ge 1.477 2.218 47.989", "Ni 1.655 7.900 51.264", "Ni 1.616 3.929 52.956", "Ni 3.119 1.419 52.956", "Ni 3.161 5.390 51.282", "Ge 0.827 5.577 51.323", "Ge 3.296 7.108 52.956", "Ge 3.953 3.752 52.956", "Ge 1.471 2.209 51.320", "Ni 1.648 7.910 54.614", "Ni 3.151 5.400 54.614", "Ge 0.814 5.578 54.614", "Ge 1.470 2.221 54.614"], "doped": ["Ge 3.985 5.715 7.613", "Ge 5.991 2.055 8.942", "Ge 5.990 4.058 10.357", "Ge 7.997 8.024 11.774", "Ge 7.996 2.005 13.192", "Ge 1.977 6.026 14.613", "Ge 1.976 8.033 16.033", "Ge 3.984 1.701 7.614", "Ge 5.990 6.068 8.942", "Ge 5.990 0.045 10.357", "Ge 7.997 4.011 11.774", "Ge 7.996 6.018 13.193", "Ge 1.976 2.013 14.613", "Ge 1.976 4.020 16.033", "Ge 7.998 5.714 7.615", "Ge 1.977 2.055 8.942", "Ge 1.977 4.058 10.357", "Ge 3.984 8.024 11.774", "Ge 3.983 2.005 13.193", "Ge 5.990 6.026 14.613", "Ge 5.989 8.033 16.034", "Ge 7.997 1.702 7.613", "Ge 1.979 6.068 8.942", "Ge 1.977 0.045 10.357", "Ge 3.984 4.011 11.774", "Ge 3.983 6.018 13.192", "Ge 5.990 2.013 14.613", "Ge 5.989 4.020 16.034", "H 3.984 4.208 7.351", "H 3.985 6.365 6.229", "H 3.985 2.345 6.228", "H 3.983 0.193 7.360", "H 7.997 6.357 6.228", "H 7.998 4.206 7.362", "H 7.997 2.353 6.229", "H 7.998 0.195 7.349", "Ge 3.982 4.022 17.455", "Ge 3.982 6.029 18.877", "Ge 5.989 2.018 20.295", "Ge 5.989 4.024 21.717", "Ge 7.995 8.043 23.140", "Ge 7.994 2.022 24.566", "Ge 1.975 6.034 25.974", "Ge 1.976 8.038 27.394", "Ge 3.984 4.042 28.826", "Ge 3.982 8.035 17.455", "Ge 3.982 2.016 18.875", "Ge 5.989 6.032 20.298", "Ge 5.988 8.040 21.719", "Ge 7.992 4.027 23.142", "Ge 7.992 6.036 24.560", "Ge 1.976 2.027 25.986", "Ge 1.975 4.038 27.407", "Ge 3.966 8.041 28.833", "Ge 7.996 4.022 17.455", "Ge 7.996 6.029 18.877", "Ge 1.975 2.019 20.298", "Ge 1.975 4.025 21.722", "Ge 3.982 8.042 23.140", "Ge 3.983 2.022 24.565", "Ge 5.988 6.042 25.986", "Ge 5.986 8.043 27.421", "Ge 7.992 4.039 28.827", "Ge 7.996 8.035 17.455", "Ge 7.996 2.016 18.875", "Ge 1.975 6.031 20.299", "Ge 1.975 8.039 21.719", "Ge 3.985 4.027 23.141", "Ge 3.984 6.035 24.560", "Ge 5.987 2.021 25.991", "Ge 5.988 4.034 27.404", "Ge 8.009 8.042 28.827", "Ge 3.979 6.038 30.266", "Ge 5.987 2.005 31.623", "Ge 5.991 4.005 33.020", "Ge 0.009 0.090 34.509", "Ge 7.958 2.018 36.061", "Bi 1.973 5.531 37.456", "Ge 3.966 2.033 30.237", "Ge 5.992 6.066 31.686", "Ge 5.983 8.083 33.122", "Ge 7.902 3.999 34.550", "Ge 7.845 6.090 35.858", "Ge 2.020 2.327 37.496", "Ni 1.626 3.773 39.510", "Ni 3.032 1.456 39.722", "Ge 3.465 7.173 39.809", "Ge 3.909 3.685 39.822", "Ni 1.665 7.864 41.388", "Ni 1.602 3.927 43.023", "Ni 3.156 1.397 42.965", "Ni 3.152 5.387 41.317", "Ge 0.826 5.494 41.204", "Ge 3.312 7.077 43.017", "Ge 3.938 3.735 43.000", "Ge 1.481 2.199 41.360", "Ni 1.654 7.894 44.628", "Ni 3.159 5.382 44.678", "Ge 0.810 5.568 44.659", "Ge 1.492 2.200 44.657", "Ge 5.657 4.014 38.207", "Ge 8.009 2.028 30.238", "Ge 1.971 6.015 31.695", "Ge 1.974 8.054 33.059", "Ge 4.064 4.007 34.512", "Ge 4.151 6.054 35.881", "Ge 5.968 1.592 37.545", "Ge 7.996 6.042 30.259", "Ge 1.975 2.059 31.686", "Ge 1.962 4.036 33.181", "Ge 3.939 8.093 34.523", "Ge 4.025 2.043 36.008", "Ge 6.023 6.379 37.517", "Ni 5.630 7.957 39.316", "Ni 7.004 5.475 39.705", "Ge 7.428 3.141 39.810", "Ge 7.863 7.691 39.827", "Ni 5.684 3.883 41.399", "Ni 5.611 7.945 43.017", "Ni 7.169 5.413 42.958", "Ni 7.169 1.370 41.334", "Ge 4.855 1.500 41.220", "Ge 7.329 3.067 43.021", "Ge 7.948 7.742 43.005", "Ge 5.494 6.258 41.328", "Ni 5.669 3.884 44.621", "Ni 7.173 1.368 44.685", "Ge 4.827 1.553 44.663", "Ge 5.505 6.216 44.655", "Ge 1.613 8.097 38.294", "Ni 5.642 7.921 46.323", "Ni 7.138 5.420 46.330", "Ge 7.308 3.094 46.321", "Ge 7.991 7.743 46.323", "Ni 5.671 3.882 48.007", "Ni 5.628 7.933 49.634", "Ni 7.142 5.424 49.653", "Ni 7.174 1.376 47.961", "Ge 4.834 1.555 47.983", "Ge 7.331 3.077 49.630", "Ge 7.961 7.751 49.631", "Ge 5.492 6.219 47.985", "Ni 5.667 3.884 51.262", "Ni 5.629 7.942 52.956", "Ni 7.132 5.433 52.956", "Ni 7.174 1.375 51.277", "Ge 4.841 1.559 51.319", "Ge 7.310 3.095 52.956", "Ge 7.966 7.765 52.956", "Ge 5.483 6.223 51.317", "Ni 5.661 3.897 54.614", "Ni 7.165 1.387 54.614", "Ge 4.827 1.565 54.614", "Ge 5.484 6.234 54.614", "Ni 1.630 3.910 46.314", "Ni 3.126 1.408 46.328", "Ge 3.297 7.106 46.319", "Ge 3.980 3.732 46.318", "Ni 1.659 7.897 48.004", "Ni 1.615 3.921 49.635", "Ni 3.128 1.411 49.648", "Ni 3.160 5.388 47.958", "Ge 0.821 5.567 47.983", "Ge 3.316 7.089 49.629", "Ge 3.947 3.738 49.632", "Ge 1.479 2.210 47.981", "Ni 1.655 7.898 51.262", "Ni 1.616 3.929 52.956", "Ni 3.119 1.420 52.956", "Ni 3.160 5.388 51.280", "Ge 0.829 5.573 51.321", "Ge 3.297 7.108 52.956", "Ge 3.953 3.752 52.956", "Ge 1.472 2.210 51.317", "Ni 1.648 7.910 54.614", "Ni 3.152 5.400 54.614", "Ge 0.814 5.578 54.614", "Ge 1.471 2.221 54.614"]}, "notes_on_the_results": {"warnings": ["In r²SCAN the Fermi level of the clean cell lies at or past a band edge of Ge. Carriers then limit the shift, which depends on the method's gap and the slab's thickness.", "In r²SCAN a site about halfway to the interior of Ge differs from the like site there by −0.18 eV, so that reference depends on its depth or its neighbours."]}, "run_times": ["r²SCAN relaxation in our DFT code, 29 runs (178 atoms): 524 to 1,434 s each on 16 vCPUs (AMD EPYC).", "search of the dopant's sites with the learned potential PET-MAD (178 atoms): 643 s on 16 vCPUs (AMD EPYC).", "r²SCAN single point in our DFT code, 12 runs (2 to 178 atoms): 5 to 242 s each on 16 vCPUs (AMD EPYC, Intel Xeon).", "r²SCAN single point in our DFT code, 12 runs (178 atoms): 260 to 831 s each on 32 vCPUs (AMD EPYC).", "HSE06 single point in our DFT code, 10 runs (178 atoms): 429 to 488 s each on 32 vCPUs (AMD EPYC).", "r²SCAN relaxation in our DFT code, 5 runs (356 atoms): 485 to 1,355 s each on 32 vCPUs (AMD EPYC).", "r²SCAN single point in our DFT code, 4 runs (356 atoms): 541 to 1,499 s each on 60 vCPUs (Intel Xeon).", "r²SCAN band edges of a bulk crystal in our DFT code, 2 runs (2 atoms): 6 to 7 s each on 16 vCPUs (AMD EPYC).", "HSE06 band edges of a bulk crystal in our DFT code (2 atoms): 9 s on 16 vCPUs (AMD EPYC)."]}